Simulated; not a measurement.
{"formula": "C7H4EuO5P", "space_group": "Pna2_1", "property": "band gap", "method": {"name": "HSE06, without phonons or spin–orbit coupling", "program": "dft", "known_error": "We have no test on trivalent europium, whose empty 4f level may set the gap, and in our tests on three chalcogenides of divalent europium, whose gaps start from 4f levels, HSE06 was 1 to 1.5 eV narrower than the measured gap."}, "notes": ["The least direct gap is taken within one spin.", "HSE06 with spin–orbit coupling isn't set up here for magnets.", "Spin–orbit coupling, which is left out, splits a partly filled f shell, and may change this gap markedly.", "Coordinates of k are in the reciprocal axes of the conventional cell.", "The remaining notes are on the crystal's structure and ground state.", "r²SCAN puts Eu's filled 4f levels too high, which narrows the gap of a compound of divalent Eu or closes it, and its volume can be 5% too small. It also binds trivalent Eu too weakly, by about 0.6 eV for each Eu atom beyond its usual error, in our test against measurement.", "r²SCAN+rVV10 can choose the wrong magnetic order, or give one to a crystal that really has none."], "caution": "The crystal's structure or ground state is in some doubt; see the notes after the results.", "values": {"band_gap_eV": 2.09, "gap_type": "between opposite spins", "valence_top_at": "Γ", "conduction_bottom_at": "zone-boundary point k = (0, 0.5, 0)", "least_direct_gap_eV": 2.1, "least_direct_gap_at": "Γ", "band_gap_with_spin_orbit_eV": null}, "structure": {"cell": {"a": 20.193, "b": 5.594, "c": 7.064}, "sites": [["Eu", "4a", 0.0263, 0.141, -0.0171], ["H", "4a", 0.1483, 0.8923, 0.3987], ["H", "4a", 0.1822, 0.6176, 0.5632], ["H", "4a", 0.1964, 0.0455, 0.0535], ["H", "4a", 0.2307, 0.3191, 0.9041], ["C", "4a", 0.133, 0.6368, 0.9793], ["C", "4a", 0.1573, 0.2606, 0.4815], ["C", "4a", 0.1822, 0.0341, 0.4384], ["C", "4a", 0.2013, 0.4442, 0.524], ["C", "4a", 0.2062, 0.677, 0.9812], ["C", "4a", 0.2309, 0.9036, 0.0206], ["C", "4a", 0.2502, 0.4922, 0.9412], ["P", "4a", 0.0692, 0.3024, 0.4832], ["O", "4a", 0.0414, 0.1598, 0.6525], ["O", "4a", 0.042, 0.1679, 0.3095], ["O", "4a", 0.0537, 0.5671, 0.4877], ["O", "4a", 0.1115, 0.4251, 0.9692], ["O", "4a", 0.0968, 0.8197, 0.9884]], "relaxed_in": "r²SCAN+rVV10", "starting_structure": "a measured one from the Crystallography Open Database"}, "ground_state": {"method": "r²SCAN+rVV10", "program": "dft", "energy_above_hull_meV_per_atom": 197, "band_gap_eV": 0.12, "magnetic_order": "ferromagnetic", "kind_of_order_is_decided_in_this_method": false}, "notes_on_the_results": {"notes": ["The valence top is in the minority spin, and the conduction bottom in the other.", "The remaining notes are on the crystal's structure and ground state.", "The crystal's relaxation moved far from the starting structure.", "Its Eu has a moment of about 6 μB, which marks it as trivalent, or nearly so. The real trivalent ion has no moment in its ground state, since its orbital moment, which is left out here, cancels its spin. r²SCAN+rVV10 also puts its one empty majority-spin 4f level at or just above the Fermi level, which closes any real gap or makes it far too narrow.", "The magnetic order is undecided, since the lowest states are too close to rank with confidence."]}, "run_times": {"this_property": ["HSE06 single point with band energies (72 atoms, 12 k-points, bands at 9 k-points, spin-polarised): 3.0 min on 32 vCPUs (Intel Xeon)."]}}